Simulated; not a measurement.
{"kind": "a ferroelectric domain wall in a random alloy", "material": "Hf₀.₆₂₅Zr₀.₃₇₅O₂", "phase": "the polar orthorhombic phase (Pca2₁), with its long axis a, its polar and spacer layers of oxygen stacked along b, and its polar axis c. Its non-polar parent is taken as the cubic fluorite", "condition": "on its own relaxed lattice", "wall": "180° wall on (010), with the tetragonal pattern kept and the polar layers in register", "domains": "B is A under the operation (−a,b,−c) about a cation's site of the cubic fluorite. The tetragonal pattern is the oxygen columns' alternating shift along a.", "route": "As the wall moves, each oxygen stays within its own tetrahedron of cations.", "method": "Plane-wave PAW DFT at 0 K, with no applied field and no zero-point energy, in the DFT code, whose builds are named with the runs below. The main method is r²SCAN+rVV10, on whose forces the structures were relaxed. The periodic cell has 216 sites and two walls, and is 45 Å long. It holds one random arrangement (number 2), with the guests spread evenly over the planes, and its lattice is the single domain's, relaxed in the host's shape. The wall's energy is the mean of four walls, from two cells in which the domains have changed places, so that the alloy's local preference for either domain cancels. One wall was then put at four places, 5.0 Å apart, which climbing elastic bands join. The learned potential PET-MAD proposed starts and steps. It relaxed 6 shaken copies of each single domain, 11 of each place of the wall and several starting paths for each band, and DFT tried the lowest. A copy of a single domain in which a row had reversed wasn't counted, though in a rich alloy one can be lower. The values in r²SCAN, PBEsol, LDA and HSE06 are single points on the main method's structures, stretched as each one's lattice of the pure host is, which tend to agree better than separate relaxations would. At this wall the LDA can favour the form halfway through a step, where it usually has no point. So its barriers, which count from a band's ends, can lie far under its highest climbs, as they did by 21 to 69% in three alloys that are rich in Zr. In a rich alloy the pure host's stretch leaves the other methods under stress. The DFT code's energies are on a shifted 2×2×1 k-mesh, at a cutoff of 540 eV (510 in HSE06). Its search for lower electronic states was on for each of those points, which were closed shells, without spin. No mean is given in the LDA.", "numerical_checks": "One arrangement in a small cell is only a sample. Along one series of AlScN the wall's energy strayed from a smooth trend by up to about 20%. Barriers hold only for the cell that is named, since in AlN eight lone defects' effects on one changed by 100% of their mean size, on average, in a cell of twice the area.", "series": ["The 180° wall on (010), with the tetragonal pattern kept and the polar layers in register, moving so that each oxygen stays within its own tetrahedron of cations, in HfO₂ alloyed with Zr, in arrangement 2, changing the share of its Hf that is replaced", "The 180° wall on (010), with the tetragonal pattern kept and the polar layers in register, moving so that each oxygen stays within its own tetrahedron of cations, in HfO₂ with about 38% of its Hf replaced, in arrangement 2, changing the guests"], "lab_check": "No measured wall energy, barrier or binding energy was found for HfO₂ or ZrO₂, so these values are unchecked. Of the first twelve 180° walls calculated in Hf₀.₅Zr₀.₅O₂, the main method's lowest is the one that is locally Pbca, which is the one that has been imaged (PMC8814215). That is a weak test, since earlier calculations agree. A preprint's line scans find more La at two of HfO₂'s walls than in the domains (arXiv:2603.15041), and our mark, set beforehand, was that La paired with a vacancy binds by over 0.05 eV at more than half of the walls. It does so at four of the six that were calculated, one of them by only 0.07 eV, and the other two give no binding, since the vacancy hops. That too is weak, as it tests only a sign, and our rule for telling a hop was settled after those runs.", "wall_energy_mJ_per_m2": {"r²SCAN+rVV10": 389, "r²SCAN": 356, "PBEsol": 365, "LDA": 412, "HSE06": 341}, "mean_barrier_of_the_three_steps_in_both_directions_mJ_per_m2": {"r²SCAN+rVV10": 49, "r²SCAN": 53, "PBEsol": 45, "HSE06": 50}, "agreement": "The methods agree on the sign of the wall's energy, and span 17% of the largest value. The methods agree on the sign of the mean barrier to one step of the wall, and span 15% of the largest value.", "frame": "The wall lies in the xy plane, with the domain A above it and B below, and a step moves it upwards, so that B grows. From the non-polar parent, A's cations are shifted against its anions towards +x, and B's towards −x, and at a 90° wall both towards +z as well. A row is a line of atoms along x.", "steps": [{"band": 1, "cations_beside_the_oxygens_that_move": {"Zr": 3, "Hf": 5}, "barrier_upwards_and_downwards_eV": {"r²SCAN+rVV10": [0.188, 0.145], "r²SCAN": [0.199, 0.159], "PBEsol": [0.17, 0.137], "LDA": [0.139, 0.098], "HSE06": [0.178, 0.155]}}, {"band": 2, "cations_beside_the_oxygens_that_move": {"Hf": 5, "Zr": 3}, "barrier_upwards_and_downwards_eV": {"r²SCAN+rVV10": [0.155, 0.156], "r²SCAN": [0.168, 0.17], "PBEsol": [0.145, 0.145], "LDA": [0.105, 0.105], "HSE06": [0.164, 0.164]}}, {"band": 3, "cations_beside_the_oxygens_that_move": {"Zr": 3, "Hf": 5}, "barrier_upwards_and_downwards_eV": {"r²SCAN+rVV10": [0.167, 0.16], "r²SCAN": [0.181, 0.174], "PBEsol": [0.153, 0.148], "LDA": [0.115, 0.109], "HSE06": [0.168, 0.166]}}], "in_r²SCAN+rVV10": {"lattice_Å": {"a": 5.246, "b": 5.034, "c": 5.058}, "shift_between_the_domains_as_a_share_of_the_pure_host's": 0.999, "wall's_area_in_the_cell_Å2": 53.1, "pure_host's_wall_energy_mJ_per_m2": 420, "bonds_and_charges": {"about": "An ion's neighbours are the counter-ions within 1.27 times the mean of its three shortest bonds.", "in_a_single_domain": {"O": {"least_and_most_Bader_charge": [-1.37, -1.34]}, "Hf": {"ions_by_number_of_neighbours": {"7": 45}, "shortest_mean_longest_bond_Å": [2.024, 2.145, 2.239], "least_and_most_Bader_charge": [2.73, 2.73]}, "Zr": {"ions_by_number_of_neighbours": {"7": 27}, "shortest_mean_longest_bond_Å": [2.028, 2.158, 2.257], "least_and_most_Bader_charge": [2.69, 2.69]}}, "within_2.9_Å_of_the_walls": {"O": {"least_and_most_Bader_charge": [-1.38, -1.32]}, "Hf": {"ions_by_number_of_neighbours": {"7": 11}, "shortest_mean_longest_bond_Å": [2.018, 2.162, 2.398], "least_and_most_Bader_charge": [2.73, 2.74]}, "Zr": {"ions_by_number_of_neighbours": {"7": 5}, "shortest_mean_longest_bond_Å": [2.022, 2.175, 2.406], "least_and_most_Bader_charge": [2.69, 2.7]}}}}, "gap_on_the_k-mesh,_which_misses_Γ,_in_a_single_domain_and_with_the_walls_eV": {"r²SCAN+rVV10": [4.8, 4.62], "HSE06": [5.91, 5.74]}, "structure_in_r²SCAN+rVV10": {"about": "The atoms within 2.9 Å of the plane where the domains were joined, in Å.", "cell": [[5.058, 5.246, 0.0], [-5.058, 5.246, 0.0], [0.033, -0.001, 45.489]], "atoms": ["O 1.713 1.858 -2.831", "O -0.807 6.027 -2.806", "O 1.769 4.514 -2.256", "O 4.326 3.366 -2.243", "O 1.724 7.109 -2.823", "O -0.823 0.765 -2.811", "O -3.276 4.517 -2.230", "O -0.759 3.363 -2.244", "Hf 0.059 -0.095 -1.208", "Zr 2.599 2.702 -1.222", "Hf 0.072 5.150 -1.214", "Hf -2.467 2.707 -1.203", "O 1.247 1.147 -0.005", "O -1.268 6.710 0.007", "O 1.258 3.692 0.009", "O 3.783 4.181 0.012", "O 1.266 6.385 -0.006", "O -1.273 1.481 0.014", "O -3.807 3.687 0.006", "O -1.270 4.170 0.005", "Hf -0.081 2.716 1.229", "Zr -2.600 5.177 1.227", "Zr -0.081 7.943 1.238", "Hf 2.449 5.157 1.227", "O 0.840 1.853 2.811", "O -1.690 6.035 2.832", "O 0.730 4.523 2.252", "O 3.260 3.378 2.271", "O 0.823 7.106 2.849", "O -1.722 0.781 2.825", "O -4.311 4.507 2.262", "O -1.779 3.363 2.269"]}, "run_times": ["r²SCAN+rVV10 relaxation of the unit cell, with starts or steps proposed by the learned potential PET-MAD, and its Berry phases (12 atoms): 73 s on 8 vCPUs (AMD EPYC).", "r²SCAN+rVV10 relaxations and elastic bands of a clean wall in the DFT code, with starts or steps proposed by the learned potential PET-MAD (108 atoms): 2,751 s on 8 vCPUs (AMD EPYC).", "r²SCAN+rVV10 single points, with a search for lower electronic states (108 atoms): 905 s on 8 vCPUs (AMD EPYC).", "r²SCAN+rVV10 relaxations of the alloy's two single domains, in the DFT code, with starts or steps proposed by the learned potential PET-MAD (216 atoms): 712 s on 16 vCPUs (AMD EPYC).", "r²SCAN+rVV10 relaxations of the alloy with the wall at one place, in the DFT code, with starts or steps proposed by the learned potential PET-MAD, 5 runs (216 atoms): 341 to 848 s each on 16 vCPUs (AMD EPYC, Intel Xeon).", "r²SCAN+rVV10 elastic bands of one step of the wall, in the DFT code, with starts or steps proposed by the learned potential PET-MAD, 3 runs (216 atoms): 1,850 to 2,227 s each on 16 vCPUs (AMD EPYC, Intel Xeon).", "r²SCAN+rVV10 single points, with a search for lower electronic states (216 atoms): 2,994 s on 16 vCPUs (AMD EPYC).", "r²SCAN relaxation of the unit cell, with starts or steps proposed by the learned potential PET-MAD, and its Berry phases (12 atoms): 61 s on 8 vCPUs (AMD EPYC).", "r²SCAN single points, with a search for lower electronic states (216 atoms): 2,761 s on 16 vCPUs (AMD EPYC).", "PBEsol relaxation of the unit cell, with starts or steps proposed by the learned potential PET-MAD, and its Berry phases (12 atoms): 63 s on 8 vCPUs (AMD EPYC).", "PBEsol single points, with a search for lower electronic states (216 atoms): 1,574 s on 16 vCPUs (AMD EPYC 9755).", "LDA relaxation of the unit cell, with starts or steps proposed by the learned potential PET-MAD, and its Berry phases (12 atoms): 55 s on 8 vCPUs (AMD EPYC).", "LDA single points, with a search for lower electronic states (216 atoms): 1,152 s on 16 vCPUs (Intel Xeon).", "HSE06 relaxation of the unit cell, with starts or steps proposed by the learned potential PET-MAD (12 atoms): 63 s on 8 vCPUs (AMD EPYC).", "HSE06 single points, with a search for lower electronic states (216 atoms): 22,645 s on 32 vCPUs (Intel Xeon)."]}